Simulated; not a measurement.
{"formula": "BaAg4Te3", "space_group": "P4/mmm", "property": "surface energy and band edges", "of": {"face": "(0 0 1)", "termination": "half a plane of Ba, with Te at 1.88 Å beneath it as cut"}, "method": {"name": "r²SCAN+rVV10 on a slab, with HSE06 for the band edges that are marked so", "program": "dft", "known_error": "In our tests on ten faces, ionisation energies were on average 0.4 eV off in HSE06 and 0.8 in r²SCAN, and up to 1.1 and 1.7 too low (MgO), and seven faces' affinities 0.3 and 0.4 eV off on average, and up to 0.9 and 1.2; the surface energy is untested."}, "notes": ["The cut leaves half of one plane on each side, and a face that ends in a whole plane can have very different values.", "The cut breaks 20.7 Ba–Te (3.63 Å) bonds per nm², for the two new faces together.", "The slab is bare and stoichiometric. A learned potential (PET-OMat) chose its cut and starting positions, from which r²SCAN+rVV10 relaxed it, with its middle held. A reconstruction may have been missed.", "The remaining notes are on the crystal's structure and ground state.", "r²SCAN+rVV10 puts Cu's and Ag's filled d levels too high, so such a compound's gap is typically 0.6 to 1.1 eV too narrow, and can close.", "With spin–orbit coupling a gap in r²SCAN+rVV10 is usually too narrow, so it needn't be nearer the real one than the gap without."], "caution": "Some of these results are doubtful; see the notes after them.", "values": {"surface_energy_J_per_m2": 0.59, "ionisation_energy_eV": 1.93, "electron_affinity_eV": 1.45, "ionisation_energy_hse06_eV": 2.09, "electron_affinity_hse06_eV": 1.26, "gap_at_face_eV": 0.47, "tensile_surface_stress_averaged_over_directions_N_per_m": -1.1, "outer_atoms_move_out_from_slab_middle_A": {"Ba": -0.83}}, "structure": {"cell": {"a": 4.399, "c": 11.216}, "sites": [["Ag", "4i", 0, 0.5, 0.3331], ["Ba", "1a", 0, 0, 0], ["Te", "1b", 0, 0, 0.5], ["Te", "2h", 0.5, 0.5, 0.1671]], "relaxed_in": "r²SCAN+rVV10", "starting_structure": "a calculated one from the Alexandria database", "slab": {"atoms": 32, "thickness_A": 22.4, "surface_cell": {"a": 6.22, "b": 6.22, "gamma": 90.0}}}, "ground_state": {"method": "r²SCAN+rVV10", "program": "dft", "energy_above_hull_meV_per_atom": 47, "magnetic_order": "none"}, "notes_on_the_results": {"notes": ["The surface stress isn't converged with thickness: a thinner slab gives -1.5 N/m.", "The values leave out spin–orbit coupling, which takes the crystal's gap from 0.47 to 0.30 eV, and can move both band edges."]}, "run_times": {"this_property": ["The learned potential PET-OMat, first guess at the structure, which DFT may not use (8 atoms): 7 s on 4 vCPUs (AMD EPYC).", "The learned potential PET-OMat, screening and relaxations of candidate slabs, 3 runs (at most 128 atoms): from 25 s (1 face) to 11 min (12 faces) on 16 vCPUs (AMD EPYC), summing to 13 min.", "r²SCAN+rVV10 relaxation in a fixed cell, 7 runs (cell with vacuum): from 9 s (16 atoms, 16 k-points, 5 steps) to 2.0 min (40 atoms, 36 k-points, 6 steps) on 16 vCPUs, summing to 5.9 min.", "r²SCAN+rVV10 single point, 8 runs: from 10 s (8 atoms, 975 k-points) to 46 s (24 atoms, 8 k-points, cell with vacuum) on 16 vCPUs, summing to 3.9 min.", "r²SCAN+rVV10 single point, 4 runs: from 15 s (16 atoms, 9 k-points, cell with vacuum) to 29 s (16 atoms, 25 k-points, cell with vacuum) on 4 vCPUs (Intel Xeon), summing to 89 s.", "r²SCAN+rVV10 single point with band energies, 3 runs (cell with vacuum): from 20 s (32 atoms, 25 k-points, bands at 10 k-points) to 71 s (40 atoms, 14 k-points, bands at 21 k-points) on 16 vCPUs (AMD EPYC), summing to 2.6 min.", "r²SCAN+rVV10 single point with band energies, 2 runs (8 atoms, bands at 1 k-point): 13 s (72 k-points) and 14 s (147 k-points) on 4 vCPUs (Intel Xeon).", "HSE06 single point with band energies (8 atoms, 72 k-points, bands at 2 k-points): 13 s on 16 vCPUs (AMD EPYC).", "HSE06 single point (8 atoms, 72 k-points): 39 s on 16 vCPUs (AMD EPYC).", "HSE06 single point, 3 runs (cell with vacuum): from 19 s (16 atoms, 9 k-points) to 2.1 min (24 atoms, 8 k-points) on 16 vCPUs, summing to 3.5 min.", "Together these used 8.0 vCPU-hours.", "These runs were for 3 cuts of its faces together."]}}